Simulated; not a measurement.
{"title": "Ag dissolved in W", "series": ["Ag in elemental metals, on the host's site", "Guests in W, on the host's site"], "method": "Plane-wave PAW DFT in our DFT code, in a neutral periodic cell of the ideal crystal, of fixed size, at 0 K, with no zero-point energy or spin–orbit coupling. The learned potential PET-OMat-S 1.0 proposed starting structures, and gives none of the values. r²SCAN relaxed them with quicker settings: a 2×2×2 k-mesh, a smearing of 0.2 eV, coarser grids, larger cores for a host's late metals, and plane waves that fade out around 390 eV. r²SCAN's energies are single points at those structures, on a 5×5×5 mesh (interpolated from a coarser one) with that cutoff at 450 eV and a search for lower electronic and magnetic states, and are extrapolated from a smearing of 0.1 eV to none. PBEsol, RPBE and optB86b-vdW gave single points on the coarse mesh, with spin only where r²SCAN has moments and with those structures stretched to each one's own lattice, and take r²SCAN's correction for the mesh.", "definitions": "A solution energy is that of putting one guest atom in the crystal, and is positive where that costs energy. The guest comes from face-centred cubic Ag. A removed host atom joins the host. A relaxation volume is by how much the defect would swell a free crystal, from the cell's pressure. The strain energy is roughly what that swelling would take off the solution energy, and hasn't been taken off. A route's highest saddle includes the making of any vacancy, and so is its activation energy in equilibrium, along its easiest direction. Routes and sites that aren't listed aren't compared, and may be lower.", "known_errors": "These solution energies haven't been checked against measurements. In metals, solutes' activation energies by vacancies were on average 6% off the measured ones, and their differences 74%. That misses our mark for the differences. In tests, a final mesh 1.6 times as dense moved 9 solution energies by 0.03 eV on average (0.9% of their size, and 0.06 eV at most). Cells of twice the size moved 15 solution energies by 0.05 eV on average (1.4% of their size, and 0.19 eV at most). VASP in our DFT code's place moved 9 solution energies by 0.01 eV on average (0.3% of their size, and 0.03 eV at most).", "host": {"name": "W", "structure": "body-centred cubic", "space_group": "Im-3m (229)", "r²SCAN lattice constants, Å": [3.169, 3.169, 3.169], "r²SCAN bulk modulus, GPa": 319, "supercell": "108 sites, at least 13.44 Å from their images"}, "sites": {"on the W site": {"solution energy, eV": {"r²SCAN": 2.6, "PBEsol": 2.33, "RPBE": 2.46, "optB86b-vdW": 2.33}, "agreement": "r²SCAN, PBEsol, RPBE and optB86b-vdW put it from 2.33 to 2.60 eV, a spread of 10% of r²SCAN's value.", "in r²SCAN": {"guest's nearest atoms' distances, Å": {"W": [2.79, 2.79, 2.79, 2.79, 2.79, 2.79, 2.79, 2.79, 3.14, 3.14, 3.14, 3.14, 3.14, 3.14]}, "guest's Bader charge, e": -0.51, "guest's Bader volume, Å³": 15.5, "guest's moment, μB": 0.0, "relaxation volume, Å³": 1.3, "those distances in the perfect crystal, Å": {"W": [2.74, 2.74, 2.74, 2.74, 2.74, 2.74, 2.74, 2.74, 3.17, 3.17, 3.17, 3.17, 3.17, 3.17]}, "guest's distance from the site, Å": 0.0, "largest move of a host atom, Å": 0.04, "strain energy of the fixed cell, eV": 0.0, "atoms around the guest (x y z from it, Å)": "W 1.61 -1.61 -1.61; W -1.61 -1.61 -1.61; W 1.61 -1.61 1.61; W -1.61 -1.61 1.61; W -1.61 1.61 -1.61; W -1.61 1.61 1.61; W 1.61 1.61 1.61; W 1.61 1.61 -1.61; W -3.14 0.00 0.00; W 3.14 0.00 0.00; W 0.00 -3.14 0.00; W 0.00 0.00 3.14; W 0.00 0.00 -3.14; W 0.00 3.14 0.00"}}}, "compared": {"each route's highest saddle over the guest on its lowest site, eV": {"by vacancies": {"r²SCAN": 4.95, "PBEsol": 4.64, "RPBE": 4.38, "optB86b-vdW": 4.48}}}, "run_times": ["r²SCAN relaxation of the perfect supercell, in our DFT code (108 atoms): 88 s on 16 vCPUs (AMD EPYC).", "r²SCAN single points at the full cutoff, on the fine mesh with a search for lower electronic states, and on the coarse mesh, in our DFT code (108 atoms): 497 s on 32 vCPUs (AMD EPYC).", "single points in PBEsol, RPBE, optB86b-vdW, in our DFT code, 2 runs (108 atoms): 181 to 324 s each on 8 vCPUs (AMD EPYC).", "relaxations of a reference crystal or molecule in each functional, in our DFT code, 4 runs (1 to 4 atoms): 5 to 11 s each on 8 vCPUs (AMD EPYC).", "a search for single sites' forms with the learned potential PET-OMat-S 1.0, which only proposes structures (108 atoms): 45 s on 4 vCPUs (AMD EPYC).", "r²SCAN relaxations of one site, in our DFT code (108 atoms): 174 s on 8 vCPUs (AMD EPYC).", "r²SCAN single points at the full cutoff, on the fine mesh with a search for lower electronic states, and on the coarse mesh, in our DFT code (108 atoms): 1,544 s on 16 vCPUs (AMD EPYC)."]}